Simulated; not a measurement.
{"material": "Si₀.₀₃₁₂₅Ge₀.₉₆₈₇₅/Al₀.₁₈₇₅Ga₀.₈₁₂₅As₀.₅P₀.₃₇₅Sb₀.₁₂₅ on GaAs(110)", "family": "junctions between semiconductors of different families", "design": {"substrate": "GaAs", "face": "110", "first": "Si0.03125Ge0.96875", "second": "Al0.1875Ga0.8125As0.5P0.375Sb0.125"}, "junction": "Si₀.₀₃₁₂₅Ge₀.₉₆₈₇₅/Al₀.₁₈₇₅Ga₀.₈₁₂₅As₀.₅P₀.₃₇₅Sb₀.₁₂₅ on GaAs(110)", "substrate": "GaAs", "face": "110", "method": "VASP. Each layer is strained to the substrate's lattice and relaxed in r²SCAN+rVV10. Its band edges are HSE06's, plus the shift that spin–orbit coupling gives the valence edge in r²SCAN. A superlattice of the two, relaxed in r²SCAN, lines them up. An alloy's conduction edge is the centre of its lowest unfolded valley. Its valence edge comes from the centre of its cell's three top levels, split again by the standard three-band formula, with its parents' calculated splitting under this strain and the cell's own strength of spin–orbit coupling.", "check_against_measurements": {"summary": "Against 14 measured junctions between families, the barrier for holes missed by 0.38 eV on average and by up to 0.75. Ten have germanium or its tin alloy as one side, six of them from one laboratory, and all ten steps came out too large in size. Only two join a III–V to a II–VI, and both came out about 0.2 eV too small. The other two, with silicon and copper chloride, came out 0.6 eV too small, and silicon-rich layers were left out of these rules after that was seen. Ten were measured on (001), where the offset depends on the interface's make-up, and all were calculated on (110). Barriers for electrons missed by 0.34 on average, their changes were no better than predicting none, and the gaps weren't scored.", "properties": {"barrier for holes": {"bar": "missed, with values 0.38 eV off on average against a bar of 0.34, though its error in a change is 0.17 where predicting no change has 0.49", "least_change_taken_as_resolved": "0.65 eV"}}, "failed": {"barrier for electrons": "an error in a change of 0.34 eV, against a bar of 0.17 and 0.33 for predicting no change"}}, "limits": "The atoms are at rest and the interfaces abrupt. Each layer is taken as coherent and uniform, whether or not it could be grown so. This method's gaps are mostly too small, by up to about 0.3 eV in cubic III–V compounds, 0.5 in cubic II–VI ones and 0.9 in ZnO, so it can close a narrow gap that is really open. Real interfaces between families mix and dope each other, which is left out. Against the centre of the top levels in cells of 256 atoms, in r²SCAN without spin–orbit coupling, an alloy's valence edge was mostly within 0.04 eV, but up to 0.12 too low in alloys of very unlike anions, whose highest, partly localised level lay up to 0.18 above it. The small cell also mixes the valleys, so the conduction edge can lie 0.3 eV above the cell's lowest level, and is then uncertain by about 0.1.", "definition": "A barrier is the step in energy that a carrier meets in passing from the first layer into the second, as the mean of the superlattice's two interfaces. For electrons it is the second layer's conduction edge less the first's, and for holes the first layer's valence edge less the second's.", "barriers_eV": {"HSE06": {"electrons": 0.291, "holes": 0.666}, "HSE06 with spin–orbit coupling": {"electrons": 0.291, "holes": 0.651}}, "alignment_as_calculated": "of type I, with both carriers in the first layer, though its smaller barrier is near enough to zero for the method's error to change the type", "first_layer": {"material": "Si0.03125Ge0.96875", "cell": "one special quasirandom structure of 32 atoms", "unstrained_a_by_Vegards_law_A": 5.643, "mean_strain_in_plane_percent": 0.14, "strain_along_growth_axis_percent": -0.04, "mean_tensile_stress_in_plane_GPa": 0.2, "mean_bond_lengths_A": {"Ge–Ge": 2.448, "Si–Ge": 2.409}, "band_gap_eV": {"HSE06": 0.808, "HSE06 with spin–orbit coupling": 0.72}, "HSE06_valleys_above_conduction_edge_eV": {"L": [0.0, 0.0, 0.02, 0.02], "Γ": [0.15], "Δ": [0.23, 0.23, 0.23], "X": [0.4, 0.4, 0.39]}, "splitting_of_top_two_valence_bands_from_its_parents_under_this_strain_eV": 0.011, "small_cells_own_highest_level_above_the_valence_edge_eV": 0.0, "structure_before_relaxing": {"cell_A": [[7.992, 0.0, 0.0], [0.0, 11.302, 0.0], [0.0, 0.0, 7.974]], "symbols": ["Si", "Ge", "Ge", "Ge", "Ge", "Ge", "Ge", "Ge", "Ge", "Ge", "Ge", "Ge", "Ge", "Ge", "Ge", "Ge", "Ge", "Ge", "Ge", "Ge", "Ge", "Ge", "Ge", "Ge", "Ge", "Ge", "Ge", "Ge", "Ge", "Ge", "Ge", "Ge"], "positions_A": [[0.0, 0.0, 0.997], [0.0, 1.413, 2.99], [1.998, 2.826, 2.99], [1.998, 4.238, 0.997], [0.0, 0.0, 4.984], [0.0, 1.413, 6.977], [1.998, 2.826, 6.977], [1.998, 4.238, 4.984], [0.0, 5.651, 0.997], [0.0, 7.064, 2.99], [1.998, 8.476, 2.99], [1.998, 9.889, 0.997], [0.0, 5.651, 4.984], [0.0, 7.064, 6.977], [1.998, 8.476, 6.977], [1.998, 9.889, 4.984], [3.996, 0.0, 0.997], [3.996, 1.413, 2.99], [5.994, 2.826, 2.99], [5.994, 4.238, 0.997], [3.996, 0.0, 4.984], [3.996, 1.413, 6.977], [5.994, 2.826, 6.977], [5.994, 4.238, 4.984], [3.996, 5.651, 0.997], [3.996, 7.064, 2.99], [5.994, 8.476, 2.99], [5.994, 9.889, 0.997], [3.996, 5.651, 4.984], [3.996, 7.064, 6.977], [5.994, 8.476, 6.977], [5.994, 9.889, 4.984]]}, "structure_after_relaxing": {"cell_A": [[7.992, 0.0, 0.0], [0.0, 11.302, 0.0], [0.0, 0.0, 7.977]], "symbols": ["Si", "Ge", "Ge", "Ge", "Ge", "Ge", "Ge", "Ge", "Ge", "Ge", "Ge", "Ge", "Ge", "Ge", "Ge", "Ge", "Ge", "Ge", "Ge", "Ge", "Ge", "Ge", "Ge", "Ge", "Ge", "Ge", "Ge", "Ge", "Ge", "Ge", "Ge", "Ge"], "positions_A": [[-0.0, -0.001, 0.997], [-0.0, 1.39, 2.964], [1.993, 2.818, 2.987], [1.998, 4.239, 0.997], [0.0, -0.001, 4.986], [-0.0, 1.39, 7.008], [1.993, 2.818, 6.984], [1.993, 4.232, 4.986], [0.0, 5.65, 0.997], [-0.0, 7.065, 2.992], [1.993, 8.483, 2.987], [1.97, 9.913, 0.997], [-0.0, 5.65, 4.986], [0.0, 7.065, 6.98], [1.993, 8.483, 6.985], [1.997, 9.89, 4.986], [3.996, -0.001, 0.997], [3.996, 1.414, 2.991], [5.999, 2.818, 2.987], [5.994, 4.239, 0.997], [3.996, -0.0, 4.986], [3.996, 1.414, 6.981], [5.999, 2.818, 6.984], [5.999, 4.232, 4.986], [3.996, 5.651, 0.997], [3.996, 7.071, 2.988], [5.998, 8.483, 2.987], [6.021, 9.913, 0.997], [3.996, 5.65, 4.986], [3.996, 7.071, 6.984], [5.998, 8.483, 6.985], [5.994, 9.89, 4.986]]}}, "second_layer": {"material": "Al0.1875Ga0.8125As0.5P0.375Sb0.125", "cell": "one special quasirandom structure of 32 atoms", "unstrained_a_by_Vegards_law_A": 5.632, "mean_strain_in_plane_percent": 0.34, "strain_along_growth_axis_percent": -0.14, "mean_tensile_stress_in_plane_GPa": 0.6, "mean_bond_lengths_A": {"Al–As": 2.457, "Al–P": 2.387, "Al–Sb": 2.59, "Ga–As": 2.451, "Ga–P": 2.393, "Ga–Sb": 2.574}, "band_gap_eV": {"HSE06": 1.764, "HSE06 with spin–orbit coupling": 1.662}, "HSE06_valleys_above_conduction_edge_eV": {"Γ": [0.0], "L": [0.07, 0.07, 0.14, 0.13], "X": [0.15, 0.14, 0.08], "Δ": [0.11, 0.11, 0.09]}, "splitting_of_top_two_valence_bands_from_its_parents_under_this_strain_eV": 0.025, "small_cells_own_highest_level_above_the_valence_edge_eV": 0.029, "structure_before_relaxing": {"cell_A": [[7.992, 0.0, 0.0], [0.0, 11.302, 0.0], [0.0, 0.0, 7.949]], "symbols": ["Al", "As", "Ga", "As", "Ga", "As", "Ga", "As", "Ga", "P", "Ga", "P", "Ga", "As", "Ga", "As", "Ga", "Sb", "Ga", "P", "Ga", "As", "Al", "As", "Ga", "P", "Ga", "P", "Ga", "Sb", "Al", "P"], "positions_A": [[0.0, 0.0, 0.994], [0.0, 1.413, 2.981], [1.998, 2.826, 2.981], [1.998, 4.238, 0.994], [0.0, 0.0, 4.968], [0.0, 1.413, 6.955], [1.998, 2.826, 6.955], [1.998, 4.238, 4.968], [0.0, 5.651, 0.994], [0.0, 7.064, 2.981], [1.998, 8.476, 2.981], [1.998, 9.889, 0.994], [0.0, 5.651, 4.968], [0.0, 7.064, 6.955], [1.998, 8.476, 6.955], [1.998, 9.889, 4.968], [3.996, 0.0, 0.994], [3.996, 1.413, 2.981], [5.994, 2.826, 2.981], [5.994, 4.238, 0.994], [3.996, 0.0, 4.968], [3.996, 1.413, 6.955], [5.994, 2.826, 6.955], [5.994, 4.238, 4.968], [3.996, 5.651, 0.994], [3.996, 7.064, 2.981], [5.994, 8.476, 2.981], [5.994, 9.889, 0.994], [3.996, 5.651, 4.968], [3.996, 7.064, 6.955], [5.994, 8.476, 6.955], [5.994, 9.889, 4.968]]}, "structure_after_relaxing": {"cell_A": [[7.992, 0.0, 0.0], [0.0, 11.302, 0.0], [0.0, 0.0, 7.954]], "symbols": ["Al", "As", "Ga", "As", "Ga", "As", "Ga", "As", "Ga", "P", "Ga", "P", "Ga", "As", "Ga", "As", "Ga", "Sb", "Ga", "P", "Ga", "As", "Al", "As", "Ga", "P", "Ga", "P", "Ga", "Sb", "Al", "P"], "positions_A": [[0.001, -0.069, 1.01], [-0.02, 1.391, 2.958], [1.888, 2.86, 2.984], [1.97, 4.265, 1.006], [-0.047, -0.011, 4.945], [-0.016, 1.388, 6.974], [1.997, 2.812, 6.96], [1.965, 4.266, 4.959], [-0.048, 5.687, 1.03], [-0.01, 7.089, 2.967], [1.998, 8.421, 2.934], [1.97, 9.863, 1.014], [-0.003, 5.736, 4.934], [-0.027, 7.087, 6.975], [1.894, 8.545, 7.012], [1.97, 9.866, 4.957], [3.991, -0.157, 0.931], [4.005, 1.402, 2.976], [6.095, 2.911, 2.935], [6.027, 4.268, 1.009], [4.05, -0.115, 5.048], [4.018, 1.383, 6.98], [6.002, 2.866, 7.013], [6.023, 4.266, 4.962], [4.047, 5.592, 1.117], [4.009, 7.079, 2.961], [5.998, 8.461, 2.98], [6.022, 9.87, 1.018], [3.994, 5.636, 4.832], [4.009, 7.087, 6.964], [6.099, 8.616, 6.961], [6.03, 9.867, 4.95]]}}, "superlattice_before_relaxing": {"cell_A": [[7.992, 0.0, 0.0], [0.0, 11.302, 0.0], [0.0, 0.0, 31.862]], "symbols": ["Si", "Ge", "Ge", "Ge", "Ge", "Ge", "Ge", "Ge", "Ge", "Ge", "Ge", "Ge", "Ge", "Ge", "Ge", "Ge", "Ge", "Ge", "Ge", "Ge", "Ge", "Ge", "Ge", "Ge", "Ge", "Ge", "Ge", "Ge", "Ge", "Ge", "Ge", "Ge", "Si", "Ge", "Ge", "Ge", "Ge", "Ge", "Ge", "Ge", "Ge", "Ge", "Ge", "Ge", "Ge", "Ge", "Ge", "Ge", "Ge", "Ge", "Ge", "Ge", "Ge", "Ge", "Ge", "Ge", "Ge", "Ge", "Ge", "Ge", "Ge", "Ge", "Ge", "Ge", "Al", "As", "Ga", "As", "Ga", "As", "Ga", "As", "Ga", "P", "Ga", "P", "Ga", "As", "Ga", "As", "Ga", "Sb", "Ga", "P", "Ga", "As", "Al", "As", "Ga", "P", "Ga", "P", "Ga", "Sb", "Al", "P", "Al", "As", "Ga", "As", "Ga", "As", "Ga", "As", "Ga", "P", "Ga", "P", "Ga", "As", "Ga", "As", "Ga", "Sb", "Ga", "P", "Ga", "As", "Al", "As", "Ga", "P", "Ga", "P", "Ga", "Sb", "Al", "P"], "positions_A": [[7.992, 11.301, 0.997], [-0.0, 1.39, 2.964], [1.993, 2.818, 2.987], [1.998, 4.239, 0.997], [0.0, 11.301, 4.986], [7.992, 1.39, 7.008], [1.993, 2.818, 6.984], [1.993, 4.232, 4.986], [0.0, 5.65, 0.997], [7.992, 7.065, 2.992], [1.993, 8.483, 2.987], [1.97, 9.913, 0.997], [7.992, 5.65, 4.986], [0.0, 7.065, 6.98], [1.993, 8.483, 6.985], [1.997, 9.89, 4.986], [3.996, 11.301, 0.997], [3.996, 1.414, 2.991], [5.999, 2.818, 2.987], [5.994, 4.239, 0.997], [3.996, 11.302, 4.986], [3.996, 1.414, 6.981], [5.999, 2.818, 6.984], [5.999, 4.232, 4.986], [3.996, 5.651, 0.997], [3.996, 7.071, 2.988], [5.998, 8.483, 2.987], [6.021, 9.913, 0.997], [3.996, 5.65, 4.986], [3.996, 7.071, 6.984], [5.998, 8.483, 6.985], [5.994, 9.89, 4.986], [7.992, 11.301, 8.975], [-0.0, 1.39, 10.941], [1.993, 2.818, 10.965], [1.998, 4.239, 8.975], [0.0, 11.301, 12.963], [7.992, 1.39, 14.985], [1.993, 2.818, 14.962], [1.993, 4.232, 12.963], [0.0, 5.65, 8.975], [7.992, 7.065, 10.969], [1.993, 8.483, 10.965], [1.97, 9.913, 8.975], [7.992, 5.65, 12.963], [0.0, 7.065, 14.957], [1.993, 8.483, 14.962], [1.997, 9.89, 12.963], [3.996, 11.301, 8.975], [3.996, 1.414, 10.968], [5.999, 2.818, 10.965], [5.994, 4.239, 8.975], [3.996, 11.302, 12.963], [3.996, 1.414, 14.958], [5.999, 2.818, 14.962], [5.999, 4.232, 12.963], [3.996, 5.651, 8.975], [3.996, 7.071, 10.965], [5.998, 8.483, 10.965], [6.021, 9.913, 8.975], [3.996, 5.65, 12.963], [3.996, 7.071, 14.961], [5.998, 8.483, 14.962], [5.994, 9.89, 12.963], [0.001, 11.233, 16.965], [7.972, 1.391, 18.913], [1.888, 2.86, 18.939], [1.97, 4.265, 16.961], [7.944, 11.291, 20.899], [7.976, 1.388, 22.929], [1.997, 2.812, 22.915], [1.965, 4.266, 20.913], [7.944, 5.687, 16.985], [7.982, 7.089, 18.922], [1.998, 8.421, 18.889], [1.97, 9.863, 16.969], [7.989, 5.736, 20.889], [7.965, 7.087, 22.929], [1.894, 8.545, 22.966], [1.97, 9.866, 20.912], [3.991, 11.145, 16.886], [4.005, 1.402, 18.931], [6.095, 2.911, 18.89], [6.027, 4.268, 16.964], [4.05, 11.187, 21.003], [4.018, 1.383, 22.935], [6.002, 2.866, 22.968], [6.023, 4.266, 20.916], [4.047, 5.592, 17.072], [4.009, 7.079, 18.916], [5.998, 8.461, 18.935], [6.022, 9.87, 16.972], [3.994, 5.636, 20.787], [4.009, 7.087, 22.919], [6.099, 8.616, 22.916], [6.03, 9.867, 20.905], [0.001, 11.233, 24.918], [7.972, 1.391, 26.866], [1.888, 2.86, 26.892], [1.97, 4.265, 24.915], [7.944, 11.291, 28.853], [7.976, 1.388, 30.883], [1.997, 2.812, 30.868], [1.965, 4.266, 28.867], [7.944, 5.687, 24.939], [7.982, 7.089, 26.875], [1.998, 8.421, 26.843], [1.97, 9.863, 24.923], [7.989, 5.736, 28.843], [7.965, 7.087, 30.883], [1.894, 8.545, 30.92], [1.97, 9.866, 28.865], [3.991, 11.145, 24.839], [4.005, 1.402, 26.884], [6.095, 2.911, 26.843], [6.027, 4.268, 24.917], [4.05, 11.187, 28.957], [4.018, 1.383, 30.889], [6.002, 2.866, 30.922], [6.023, 4.266, 28.87], [4.047, 5.592, 25.025], [4.009, 7.079, 26.87], [5.998, 8.461, 26.888], [6.022, 9.87, 24.926], [3.994, 5.636, 28.74], [4.009, 7.087, 30.873], [6.099, 8.616, 30.869], [6.03, 9.867, 28.858]]}, "superlattice_after_relaxing": {"cell_A": [[7.992, 0.0, 0.0], [0.0, 11.302, 0.0], [0.0, 0.0, 31.862]], "symbols": ["Si", "Ge", "Ge", "Ge", "Ge", "Ge", "Ge", "Ge", "Ge", "Ge", "Ge", "Ge", "Ge", "Ge", "Ge", "Ge", "Ge", "Ge", "Ge", "Ge", "Ge", "Ge", "Ge", "Ge", "Ge", "Ge", "Ge", "Ge", "Ge", "Ge", "Ge", "Ge", "Si", "Ge", "Ge", "Ge", "Ge", "Ge", "Ge", "Ge", "Ge", "Ge", "Ge", "Ge", "Ge", "Ge", "Ge", "Ge", "Ge", "Ge", "Ge", "Ge", "Ge", "Ge", "Ge", "Ge", "Ge", "Ge", "Ge", "Ge", "Ge", "Ge", "Ge", "Ge", "Al", "As", "Ga", "As", "Ga", "As", "Ga", "As", "Ga", "P", "Ga", "P", "Ga", "As", "Ga", "As", "Ga", "Sb", "Ga", "P", "Ga", "As", "Al", "As", "Ga", "P", "Ga", "P", "Ga", "Sb", "Al", "P", "Al", "As", "Ga", "As", "Ga", "As", "Ga", "As", "Ga", "P", "Ga", "P", "Ga", "As", "Ga", "As", "Ga", "Sb", "Ga", "P", "Ga", "As", "Al", "As", "Ga", "P", "Ga", "P", "Ga", "Sb", "Al", "P"], "positions_A": [[7.987, 11.395, 1.057], [0.001, 1.491, 3.004], [1.986, 2.907, 3.03], [1.986, 4.234, 0.987], [-0.0, 11.37, 4.999], [7.991, 1.469, 7.018], [1.993, 2.902, 7.012], [1.997, 4.326, 5.019], [-0.008, 5.663, 1.034], [7.992, 7.152, 2.986], [1.992, 8.575, 2.994], [1.942, 9.995, 0.995], [7.991, 5.739, 4.993], [-0.0, 7.151, 6.993], [1.994, 8.566, 7.02], [2.0, 9.962, 5.011], [3.998, 11.346, 1.061], [3.996, 1.513, 3.013], [6.006, 2.908, 3.029], [6.003, 4.224, 0.978], [3.996, 11.379, 4.993], [3.997, 1.495, 6.987], [6.0, 2.904, 7.018], [5.996, 4.324, 5.022], [4.001, 5.601, 1.137], [3.995, 7.157, 3.018], [6.0, 8.575, 2.98], [6.047, 9.992, 0.973], [3.997, 5.747, 5.024], [3.997, 7.159, 7.021], [5.999, 8.568, 7.014], [5.993, 9.961, 5.001], [7.992, 11.386, 8.986], [0.002, 1.473, 10.944], [1.993, 2.902, 10.993], [1.997, 4.324, 9.004], [-0.002, 11.412, 12.973], [7.988, 1.418, 15.038], [1.995, 2.837, 14.975], [2.001, 4.305, 13.003], [0.001, 5.738, 8.99], [7.994, 7.141, 10.995], [1.992, 8.569, 11.016], [1.968, 9.995, 9.013], [7.992, 5.721, 12.989], [-0.008, 7.096, 15.001], [1.995, 8.494, 14.972], [1.999, 9.993, 13.016], [3.997, 11.381, 8.977], [3.995, 1.5, 10.957], [6.0, 2.898, 11.007], [5.996, 4.323, 9.015], [4.0, 11.413, 12.953], [4.003, 1.418, 15.008], [6.0, 2.869, 15.02], [5.992, 4.308, 13.018], [3.997, 5.735, 9.002], [3.995, 7.155, 10.989], [6.001, 8.564, 11.012], [6.025, 9.994, 9.01], [3.997, 5.733, 12.98], [4.005, 7.088, 15.007], [5.997, 8.51, 14.967], [5.994, 9.996, 13.006], [-0.002, 11.129, 16.932], [7.967, 1.303, 18.883], [1.893, 2.775, 18.906], [1.981, 4.262, 16.977], [7.942, 11.226, 20.888], [7.975, 1.313, 22.922], [1.997, 2.732, 22.889], [1.961, 4.179, 20.886], [7.939, 5.67, 16.964], [7.978, 7.012, 18.938], [2.0, 8.331, 18.889], [1.993, 9.766, 16.961], [7.987, 5.651, 20.882], [7.963, 7.009, 22.914], [1.893, 8.467, 22.934], [1.967, 9.801, 20.889], [3.995, 11.084, 16.824], [4.006, 1.31, 18.903], [6.085, 2.833, 18.851], [6.014, 4.25, 16.961], [4.05, 11.117, 20.993], [4.016, 1.308, 22.927], [6.001, 2.784, 22.936], [6.025, 4.178, 20.886], [4.052, 5.636, 16.958], [4.011, 7.001, 18.902], [5.993, 8.378, 18.941], [5.997, 9.77, 16.971], [3.994, 5.543, 20.757], [4.008, 7.005, 22.887], [6.097, 8.538, 22.889], [6.03, 9.802, 20.891], [0.002, 11.154, 24.906], [7.971, 1.311, 26.864], [1.889, 2.782, 26.86], [1.97, 4.184, 24.884], [7.951, 11.182, 28.843], [7.99, 1.335, 30.859], [1.998, 2.799, 30.865], [1.962, 4.193, 28.826], [7.944, 5.605, 24.916], [7.98, 7.013, 26.843], [1.998, 8.335, 26.79], [1.969, 9.786, 24.886], [7.994, 5.66, 28.805], [7.984, 7.029, 30.847], [1.887, 8.541, 30.908], [1.97, 9.765, 28.804], [3.991, 11.069, 24.832], [4.007, 1.32, 26.891], [6.094, 2.833, 26.792], [6.026, 4.189, 24.873], [4.045, 11.076, 28.957], [4.0, 1.345, 30.845], [5.996, 2.79, 30.83], [6.028, 4.198, 28.803], [4.048, 5.512, 24.996], [4.011, 6.998, 26.844], [5.998, 8.38, 26.836], [6.022, 9.795, 24.89], [3.991, 5.56, 28.726], [3.996, 7.057, 30.849], [6.111, 8.57, 30.825], [6.031, 9.771, 28.799]]}, "run_times": ["r²SCAN+rVV10 relaxation of a strained layer in VASP, 2 runs (32 atoms): 2,048 to 2,545 s each on 16 vCPUs (AMD EPYC, Intel Xeon).", "r²SCAN and HSE06 levels of a strained layer in VASP, 2 runs (32 atoms): 1,507 to 3,695 s each on 16 vCPUs (AMD EPYC).", "r²SCAN levels of a strained layer, without and with spin–orbit coupling, in VASP, 2 runs (32 atoms): 546 to 859 s each on 16 vCPUs (Intel Xeon).", "r²SCAN relaxation of the superlattice in VASP (128 atoms): 2,955 s on 60 vCPUs (Intel Xeon)."]}